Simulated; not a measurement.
{"property": "capture of carriers at a defect's level", "host": "monoclinic HfO₂", "formula": "HfO2", "space_group": "P2_1/c", "defect": "Ta on a site of Hf next to Zr on a site of Hf", "symbol": "Ta_Hf–Zr_Hf", "level": "(0/-1)", "series": ["Capture at the levels of Ta_Hf–Zr_Hf in monoclinic HfO₂", "Capture at the (0/-1) level of Ta_Hf in monoclinic HfO₂, alone and with a neighbouring defect", "Capture at the (0/-1) level of Zr_Hf in monoclinic HfO₂, alone and with a neighbouring defect"], "method": "Every value is calculated by DFT, and not measured, in our plane-wave PAW DFT code. Each is under its method's name: the screened hybrid HSE06; DD-r²SCAN, which is r²SCAN with a share of 1/ε∞ = 0.22 of unscreened exact exchange; the middle-range hybrid HISS; or plain r²SCAN, whose gap is too narrow. The cell has 144 sites, on r²SCAN's lattice, with one mean-value k-point and smooth cutoffs centred on 510 eV (HSE06 and HISS) and 540 eV (DD-r²SCAN and r²SCAN). Each charge's start came from a search of many sites, shapes and spins in r²SCAN and HSE06, on an earlier build. HSE06 relaxed those starts. To find two states that a downhill path joins, one charge's structure is then given the other charge and relaxed. Each method relaxed both states at those spins, and followed each along the line through the minima, with closed shells kept unpolarised. Lower electronic states were searched for at both minima's structures, and not at the other points. The points take a looser SCF tolerance than the default, which moved a test's energy by under 0.2 meV. Where the carrier leaves its orbital on the defect, the difference of the two curves is extended as a straight line. Levels have Kumagai and Oba's correction (Phys. Rev. B 89, 195205), and count from that method's own band edges. The ions beyond the cell are added, as a second vibration that a point charge displaces, to the relaxation energies, Huang–Rhys factors, light, barriers and cross-sections. Cross-sections follow Alkauskas, Yan and Van de Walle (Phys. Rev. B 90, 075202), on each method's anharmonic curves. All take HSE06's electron–phonon coupling with the bands within 26 meV of the edge, uncorrected for the cell's charge, and a point charge's Sommerfeld factor at HSE06's harmonic mean mass. That analysis is by our own code. There is no spin–orbit coupling, dispersion term, vibrational entropy or narrowing of the gap by vibrations.", "lab_check": {"result": "This kind missed most of the marks that were set before it was compared with measurements. Only its levels passed. The figures are HSE06's, mostly for Si, Ge and GaN, and no gate oxide or silicon nitride was checked.", "levels": "Passed in HSE06 and DD-r²SCAN, and missed in the other two. 55 of 57 were found, and missed by 0.13 eV on average (10% of the gap), and by up to 0.67. DD-r²SCAN's missed by 0.13, HISS's by 0.18 and r²SCAN's by 0.28. Differences within a host missed by 0.14 eV, which is 90% of their mean size, though those over 0.2 eV had the right sign in 93% of pairs. The only three in oxides (Ga₂O₃ and ZnO) were all about 0.4 eV too shallow (34 to 71% of their depth). HSE06's gaps of GaN and AlN are 8% too narrow, and the other hybrids' 5 to 16% too wide. Oxides' gaps may be further off.", "relaxation_energies": "Missed. 20 were too large by 0.17 eV on average (53% of the measured mean), as an offset and not a factor, and the other hybrids' were larger still. In GaN about 0.07 eV of that comes from how the measured ones are defined. Changes within a host were good to 28%, and those over 0.1 eV had the right sign in 96% of pairs. Ten phonon energies were 37% too low, largely as they leave out the ions beyond the cell.", "light": "Missed. All 16 energies were too low, by 0.45 eV on average (17%; DD-r²SCAN's missed by 12% and HISS's by 11%) and by up to 1.3 in ZnO, though changes over 0.2 eV within a host all had the right sign. Ten widths in GaN were within 11% on average, but their order was unreliable.", "cross_sections": "Missed badly. 30 of 44 got a value. The 16 that release under three times their relaxation energy were off by a median factor of 10, and by up to 10⁵. The other 14 were off by a median factor of about 6,000, and by up to 10¹⁰ or more, nearly all too low, as were all 7 at attractive centres.", "barriers": "Missed. The cross-sections' own had a value for only 11, which missed by 0.02 eV on average, or as much as their size. Of the 16 classical barriers on the curves, 8 were under 0.1 eV, and the rest were 0.12 to 2.3 eV. So a high barrier or a small cross-section here doesn't show that the real capture is slow."}, "known_error": "A random sample, of 69 levels of 25 defects, was repeated in HSE06 in a cell about twice as large, at one k-point. In gaps over 2 eV the levels moved by 0.3% of the gap on average, the relaxation energies by 1.5% of their mean and the barriers by 5% of theirs. In narrower gaps those were 1.3%, 7% and 27%, the last mostly in a few cases. Cross-sections typically moved under twofold, but at worst by over 10⁵ (in Ge). By the later, fuller set of those repeats, about one in nine distances between the minima, and one in seven Huang–Rhys factors, moved by 10% or more. Searching 26 crossings in all coordinates changed their barriers by about 20% of their mean, and lowered 5 by over 0.1 eV. In a small cell, VASP's HSE06 repeated 172 sums of the two relaxation energies to 0.3% of their mean in the wider gaps, and to 0.5% in the narrower. In one more it ended in another electronic state, and was 55% higher. A barrier that rests on an extended curve is rough. Searching 61 defects again, with three times the random moves, found a lower state at 7 of their 183 stable charges (4%).", "definitions": "Q is the mass-weighted distance along the straight line from the higher charge's minimum (x = 0) to the lower's (x = 1). A charge's relaxation energy is its energy at the other's structure above its own minimum. Its phonon energy is from the cell's curvature along Q about that minimum, and its Huang–Rhys factor counts the phonons in its relaxation. A barrier on the curves is the least classical energy at which the two states meet, with the carrier at its band's edge. Tunnelling or a crossing off the line can make a real activation energy far lower, and a repulsive centre's field adds to it. Marcus's is (released − λ)²/4λ, for the mean relaxation energy λ, where the two are within twofold. A capture is inverted if it releases more than the final charge's relaxation energy. Light's energies are vertical ones, between the level and that band's edge. They're given where they lie in the gap and both charges keep the carrier on the defect, and don't show that it glows. A width is at half height, for a Gaussian. It takes one vibration along the line for all those in the cell, and so is narrower than they would give wherever soft and stiff ones both take part. A cross-section is for direct capture by many phonons alone, into one final structure, and is the coefficient over √(3kT/m), with the density-of-states mass. It leaves out capture through excited or hydrogen-like states, other vibrations, Auger capture and light, so a real one can be far larger. The carrier is taken to be in its band, though many oxides trap holes by themselves. A host's atom between the sites, with an empty site beside it, has sometimes just swung aside by about 1 Å, with its bonds whole. A small v is a vacancy.", "notes_with_values_in_HSE06_unless_they_name_another_method": ["In this host HSE06 traps a hole with no defect, about 0.11 eV from its band's edge. So a defect binds one only by as much as its level is deeper than that."], "band_gap_eV": {"HSE06": 5.72, "DD-r²SCAN": 6.58, "HISS": 6.58, "r²SCAN": 4.59}, "level_above_valence_band_eV": {"HSE06": 5.17, "DD-r²SCAN": 5.58, "HISS": 5.83, "r²SCAN": 4.31}, "distance_between_the_minima_u½Å": {"HSE06": 1.58, "DD-r²SCAN": 1.54, "HISS": 1.51, "r²SCAN": 1.48}, "longest_move_of_an_atom_Å": {"HSE06": 0.12, "DD-r²SCAN": 0.12, "HISS": 0.11, "r²SCAN": 0.11}, "part_of_each_relaxation_energy_from_ions_beyond_the_cell_eV": 0.28, "states": [{"charge": 0, "net_spin_μB": 1, "structure_in_HSE06": "One Ta lies on a 7-fold site of Hf, with 7 O at 2.01 to 2.23 Å. One Zr lies on a 7-fold site of Hf, with 7 O at 2.04 to 2.27 Å. Those two atoms are 3.39 Å apart.", "relaxation_energy_eV": {"HSE06": 0.82, "DD-r²SCAN": 0.89, "HISS": 0.94, "r²SCAN": 0.72}, "phonon_energy_meV": {"HSE06": 43, "DD-r²SCAN": 47, "HISS": 50, "r²SCAN": 41}, "Huang_Rhys_factor": {"HSE06": 16.0, "DD-r²SCAN": 16.0, "HISS": 17.0, "r²SCAN": 14.0}}, {"charge": -1, "net_spin_μB": 2, "structure_in_HSE06": "One Ta lies on a 7-fold site of Hf, with 7 O at 2.09 to 2.25 Å. One Zr lies on a 7-fold site of Hf, with 7 O at 2.05 to 2.29 Å. Those two atoms are 3.33 Å apart.", "relaxation_is_a_rough_one_from_an_extended_curve_in": "r²SCAN", "relaxation_energy_eV": {"HSE06": 0.74, "DD-r²SCAN": 0.82, "HISS": 0.87, "r²SCAN": 0.61}, "phonon_energy_meV": {"HSE06": 40, "DD-r²SCAN": 45, "HISS": 47, "r²SCAN": 37}, "Huang_Rhys_factor": {"HSE06": 15.0, "DD-r²SCAN": 15.0, "HISS": 16.0, "r²SCAN": 12.0}}], "electron_capture": {"reaction": "Ta_Hf–Zr_Hf(0) + e⁻ → Ta_Hf–Zr_Hf(-1)", "centre": "neutral", "energy_released_eV": {"HSE06": 0.55, "DD-r²SCAN": 1.0, "HISS": 0.74, "r²SCAN": 0.27}, "barrier_rests_on_an_extended_curve_in": "DD-r²SCAN", "barrier_on_the_curves_eV": {"HSE06": 0.01, "DD-r²SCAN": 0.01, "HISS": 0.01, "r²SCAN": 0.05}, "Marcus's_barrier_eV": {"HSE06": 0.02, "DD-r²SCAN": 0.01, "HISS": 0.01, "r²SCAN": 0.06}, "emitted_light_eV": {"DD-r²SCAN": 0.18}, "absorbed_light_that_frees_the_carrier_eV": {"HSE06": 1.38, "DD-r²SCAN": 1.9, "HISS": 1.68, "r²SCAN": 0.99}, "direct_multiphonon_cross_section_at_300_K_cm²": {"HSE06": 2e-15, "DD-r²SCAN": 2.4e-15, "HISS": 2.2e-15, "r²SCAN": 4.9e-16}, "its_range_among_the_hybrids_in_decades": 0.1, "in_HSE06": {"coupling_eV_per_u½Å": 0.021, "coupling_taken_at": "Ta_Hf–Zr_Hf(-1)", "Sommerfeld_factor_at_300_K": 1.0, "coefficient_at_300_K_cm³_per_s": 1.9e-08, "cross_section_cm²": {"150 K": 3.1e-15, "450 K": 1.5e-15}, "its_activation_energy_near_300_K_eV": -0.02}}, "hole_capture": {"reaction": "Ta_Hf–Zr_Hf(-1) + h⁺ → Ta_Hf–Zr_Hf(0)", "centre": "attractive", "energy_released_eV": {"HSE06": 5.17, "DD-r²SCAN": 5.58, "HISS": 5.83, "r²SCAN": 4.31}, "barrier_rests_on_an_extended_curve_in": "HSE06, DD-r²SCAN, HISS and r²SCAN", "barrier_on_the_curves_eV": {"HSE06": "over 2.5", "DD-r²SCAN": "over 2.5", "HISS": "over 2.5", "r²SCAN": "over 2.5"}, "Marcus's_barrier_eV": {"HSE06": "over 2.5", "DD-r²SCAN": "over 2.5", "HISS": "over 2.5", "r²SCAN": "over 2.5"}, "emitted_light_eV": {"HSE06": 4.34, "DD-r²SCAN": 4.68, "HISS": 4.9, "r²SCAN": 3.59}, "its_width_at_0_K_eV": {"HSE06": 0.51, "DD-r²SCAN": 0.54, "HISS": 0.55, "r²SCAN": 0.49}, "absorbed_light_that_frees_the_carrier_eV": {"DD-r²SCAN": 6.4}, "doubts_on_the_cross_section": "In HSE06 the capture releases over three times its relaxation energy, where one vibration gives far too little, and other routes usually take over. An attractive centre often captures much faster through its hydrogen-like states.", "direct_multiphonon_cross_section_at_300_K_cm²": {"HSE06": "under 1e-24", "DD-r²SCAN": "under 1e-24", "HISS": "under 1e-24", "r²SCAN": "under 1e-24"}, "in_HSE06": {"coupling_eV_per_u½Å": 0.03, "coupling_taken_at": "Ta_Hf–Zr_Hf(0)", "Sommerfeld_factor_at_300_K": 15.0}}, "agreement_between_methods": {"the_level_lies": {"in the gap's upper half": "HSE06, DD-r²SCAN, HISS and r²SCAN"}, "the_lower_barrier_on_the_curves_is": {"the electron's": "HSE06, DD-r²SCAN, HISS and r²SCAN"}, "the_electron's_capture_is": {"not inverted": "HSE06, HISS and r²SCAN", "inverted": "DD-r²SCAN"}, "the_hole's_capture_is": {"inverted": "HSE06, DD-r²SCAN, HISS and r²SCAN"}, "range_of_λ_among_the_hybrids_as_percent_of_its_mean": 15}, "atoms_in_HSE06": {"orbital_that_takes_the_carrier": "By Löwdin's projections at x = 0.5 and one k-point, which can make like atoms differ, it has 65% on Ta1 (mostly d), and 3% on the half of the atoms that is furthest from the defect.", "bonds_and_near_distances_that_change_most_Å_from_0_to_-1": ["O1–Ta1 2.009 → 2.116", "Hf3–O1 2.079 → 2.004", "O7–Ta1 2.132 → 2.202", "Hf1–O7 2.234 → 2.167", "Hf2–O1 2.137 → 2.081", "O2–Ta1 2.038 → 2.094"], "columns": "atom | place at x = 0, in Å from the defect's middle | move to x = 1, in Å | moments at x = 0 and 1, in μB | Bader charges likewise", "nearest_atoms": ["Ta1 | 1.09 1.28 0.22 | -0.06 -0.01 0.00 | 0.69 1.27 | 2.69 2.29", "Zr1 | -1.09 -1.28 -0.22 | 0.01 0.01 -0.01 | 0.03 0.08 | 2.72 2.69", "O1 | 2.25 2.75 -0.52 | 0.04 0.05 -0.02 | 0.02 0.05 | -1.34 -1.35", "O2 | 2.76 0.15 0.49 | 0.03 0.03 -0.01 | 0.02 0.03 | -1.34 -1.35", "O3 | -2.31 0.18 0.52 | -0.02 -0.01 0.01 | 0.01 0.02 | -1.35 -1.35", "O4 | 1.81 1.91 2.06 | 0.02 0.03 0.01 | 0.01 0.02 | -1.34 -1.35", "O5 | -2.82 -2.40 -0.51 | 0.00 0.00 0.00 | 0.00 0.00 | -1.35 -1.36", "O6 | -1.85 -0.65 -2.11 | -0.03 0.02 0.00 | 0.00 0.00 | -1.36 -1.36", "O7 | -0.46 2.38 1.19 | -0.10 0.02 0.06 | 0.02 0.05 | -1.39 -1.41", "O8 | 0.52 -0.20 -1.21 | -0.03 -0.04 -0.06 | 0.03 0.05 | -1.40 -1.41", "O9 | -0.45 -2.79 1.19 | 0.00 -0.02 0.00 | 0.00 0.00 | -1.41 -1.41", "O10 | 0.04 -0.26 1.42 | -0.02 -0.04 0.01 | 0.02 0.04 | -1.40 -1.40", "O11 | -0.02 2.30 -1.42 | -0.05 0.02 -0.02 | 0.02 0.04 | -1.40 -1.42", "O12 | -0.02 -2.88 -1.44 | 0.00 -0.01 0.00 | 0.00 0.00 | -1.41 -1.41", "Hf1 | -1.55 0.84 2.38 | 0.00 0.00 0.00 | 0.01 0.03 | 2.77 2.77", "Hf2 | 1.53 3.42 -2.41 | 0.02 -0.02 0.03 | 0.01 0.03 | 2.77 2.76", "Hf3 | 3.99 3.85 -0.23 | -0.02 -0.01 -0.01 | 0.01 0.03 | 2.77 2.75"]}, "curves_in_HSE06": {"columns": "x | Q in u½Å | the cell's energy in eV above its own minimum, of Ta_Hf–Zr_Hf(0) | of Ta_Hf–Zr_Hf(-1). Brackets mark a point that the curve leaves out, as one charge's electrons are changing their state there or before it, and a dash one that wasn't obtained.", "points": ["-2.28 | -3.60 | 2.455 | –", "-1.59 | -2.52 | 1.368 | –", "-1.04 | -1.64 | 0.598 | –", "-0.51 | -0.80 | 0.142 | (0.814)", "0.00 | 0.00 | 0.000 | 0.451", "0.25 | 0.39 | 0.034 | 0.261", "0.50 | 0.79 | 0.137 | 0.118", "0.75 | 1.18 | 0.306 | 0.030", "1.00 | 1.58 | 0.541 | 0.000", "1.54 | 2.43 | 1.268 | 0.145", "2.10 | 3.31 | 2.317 | 0.604", "2.66 | 4.20 | (3.688) | 1.402", "3.26 | 5.14 | – | 2.601"]}, "host_crystal": {"primitive_cell_Å": ["5.1136 0.0000 -0.0068", "0.0000 5.1816 0.0000", "-0.8647 0.0000 5.2237"], "supercell_matrix": [[-1, 2, -1], [1, 2, 1], [2, -1, -1]], "nearest_image_Å": 12.4, "means_over_directions_in_r²SCAN": {"optical_permittivity": 4.55, "static_permittivity": 17.6, "mean_longitudinal_optical_phonon_meV": 83}, "masses_of_one_band_and_valley_in_HSE06": {"electron": {"density_of_states": 1.6, "harmonic_mean": 1.3}, "hole": {"density_of_states": 3.1, "harmonic_mean": 2.7}}}, "run_times": ["HSE06 relaxation and search for lower electronic states in our DFT code, 3 runs (144 atoms): 42 to 57 s each on one H100.", "HSE06 in our DFT code: both charges' relaxations, the points of both curves, and the searches for lower electronic states (144 atoms): 375 s on one H100.", "HSE06 relaxation of the perfect supercell, and band edges in the primitive cell, in our DFT code (144 atoms): 19 s on one H200.", "HSE06 electron–phonon couplings with the band edges in our DFT code (144 atoms): 236 s on one H100.", "DD-r²SCAN in our DFT code: both charges' relaxations, the points of both curves, and the searches for lower electronic states (144 atoms): 504 s on one H100.", "DD-r²SCAN relaxation of the perfect supercell, and band edges in the primitive cell, in our DFT code (144 atoms): 17 s on one H200.", "HISS in our DFT code: both charges' relaxations, the points of both curves, and the searches for lower electronic states (144 atoms): 422 s on one H100.", "HISS relaxation of the perfect supercell, and band edges in the primitive cell, in our DFT code (144 atoms): 49 s on one H200.", "r²SCAN in our DFT code: both charges' relaxations, the points of both curves, and the searches for lower electronic states (144 atoms): 1,755 s on 32 vCPUs (AMD EPYC 9755).", "r²SCAN relaxation of the perfect supercell, and band edges in the primitive cell, in our DFT code (144 atoms): 20 s on 32 vCPUs (AMD EPYC)."]}